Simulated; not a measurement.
{"series": "Capture at the levels of Si_Hf–F_i in monoclinic HfO₂", "what_changes": "the charge", "about": "These values are gathered from the members' own records, and the series may have further members that aren't given here. A pair of members is compared in the methods that have both. The methods disagree on it if two put it in opposite orders, each by more than any stated margin, and it's otherwise too close to tell if one is within that margin. Signs are counted likewise. A percentage is null where the mean size is within the margin. Agreement between methods doesn't show that they're right.", "quantities": [{"quantity": "the level above the valence band, in eV", "methods_and_checks": ["DFT, in supercells of 120 to 224 sites, with the screened hybrid HSE06, r²SCAN with 1/ε∞ of exact exchange (DD-r²SCAN), the middle-range hybrid HISS and plain r²SCAN. Each has its own band edges and its own curves, along the line between the two charges' minima. A small v is a vacancy. HSE06's levels passed their lab check, missing 55 measured ones, mostly in Si, Ge and GaN, by 0.13 eV on average (10% of the gap), while HISS's and r²SCAN's failed it. HSE06's differences within a host missed by 0.14 eV, nearly their own mean size, its only three in oxides were about 0.4 eV too shallow, and no gate oxide or silicon nitride was checked."], "members": [{"member": "(+1/0)", "note": "0 is never the stable charge. Its own record has further notes. Its +1 is a form that was reached from a neighbouring charge, 1.82 eV (32% of the gap) under the search's, and other members may have such a form uncounted. The search for starts, in HSE06 or r²SCAN, met a state well under its own lowest Si_Hf–F_i(+1), at this charge or another, in which the host had rearranged further or another defect had formed. That state wasn't taken as a start. The search for starts, in HSE06 or r²SCAN, met a state well under its own lowest Si_Hf–F_i(0), at this charge or another, in which the host had rearranged further or another defect had formed. That state wasn't taken as a start.", "HSE06": 1.98, "DD-r²SCAN": 2.26, "HISS": 2.57, "r²SCAN": 0.97}, {"member": "(-2/-3)", "note": "-2 is never the stable charge.", "HSE06": 5.08, "DD-r²SCAN": 5.74, "HISS": 5.88, "r²SCAN": 4.4}], "agreement": {"margin": 0.03, "all methods": {"on_each_member's_sign": {"disagree": 0}, "on_each_pair's_order": {"disagree": 0}}, "DD-r²SCAN against HSE06": {"on_each_member's_sign": {"disagree": 0}, "on_each_pair's_order": {"disagree": 0}, "mean_difference": 0.47, "mean_absolute_difference_as_percent_of_the_mean_size": 13.3, "mean_absolute_difference_in_changes_between_members_as_percent_of_their_mean_size": 12.3}, "HISS against HSE06": {"on_each_member's_sign": {"disagree": 0}, "on_each_pair's_order": {"disagree": 0}, "mean_difference": 0.695, "mean_absolute_difference_as_percent_of_the_mean_size": 19.7, "mean_absolute_difference_in_changes_between_members_as_percent_of_their_mean_size": 6.8}, "r²SCAN against HSE06": {"on_each_member's_sign": {"disagree": 0}, "on_each_pair's_order": {"disagree": 0}, "mean_difference": -0.845, "mean_absolute_difference_as_percent_of_the_mean_size": 23.9, "mean_absolute_difference_in_changes_between_members_as_percent_of_their_mean_size": 10.6}}}, {"quantity": "the mean of the two charges' relaxation energies, in eV", "methods_and_checks": ["DFT, in supercells of 120 to 224 sites, with the screened hybrid HSE06, r²SCAN with 1/ε∞ of exact exchange (DD-r²SCAN), the middle-range hybrid HISS and plain r²SCAN. Each has its own band edges and its own curves, along the line between the two charges' minima. A small v is a vacancy. These missed their lab check: 20 in HSE06, mostly in GaN, were too large by 0.17 eV on average (53% of their mean), as an offset and not a factor, though changes within a host were good to 28%."], "members": [{"member": "(+1/0)", "note": "0 is never the stable charge. Its own record has further notes. Its +1 is a form that was reached from a neighbouring charge, 1.82 eV (32% of the gap) under the search's, and other members may have such a form uncounted. HSE06's, DD-r²SCAN's, HISS's and r²SCAN's rest on an extended curve.", "HSE06": 3.32, "DD-r²SCAN": 3.43, "HISS": 3.83, "r²SCAN": 2.77}, {"member": "(-2/-3)", "note": "-2 is never the stable charge.", "HSE06": 1.18, "DD-r²SCAN": 1.24, "HISS": 1.31, "r²SCAN": 1.02}], "agreement": {"margin": 0.03, "all methods": {"on_each_member's_sign": {"disagree": 0}, "on_each_pair's_order": {"disagree": 0}}, "DD-r²SCAN against HSE06": {"on_each_member's_sign": {"disagree": 0}, "on_each_pair's_order": {"disagree": 0}, "mean_difference": 0.085, "mean_absolute_difference_as_percent_of_the_mean_size": 3.8, "mean_absolute_difference_in_changes_between_members_as_percent_of_their_mean_size": 2.3}, "HISS against HSE06": {"on_each_member's_sign": {"disagree": 0}, "on_each_pair's_order": {"disagree": 0}, "mean_difference": 0.32, "mean_absolute_difference_as_percent_of_the_mean_size": 14.2, "mean_absolute_difference_in_changes_between_members_as_percent_of_their_mean_size": 17.8}, "r²SCAN against HSE06": {"on_each_member's_sign": {"disagree": 0}, "on_each_pair's_order": {"disagree": 0}, "mean_difference": -0.355, "mean_absolute_difference_as_percent_of_the_mean_size": 15.8, "mean_absolute_difference_in_changes_between_members_as_percent_of_their_mean_size": 18.2}}}, {"quantity": "the classical barrier to capturing an electron, in eV, where the level is in the gap and the curves give one under 2.5", "methods_and_checks": ["DFT, in supercells of 120 to 224 sites, with the screened hybrid HSE06, r²SCAN with 1/ε∞ of exact exchange (DD-r²SCAN), the middle-range hybrid HISS and plain r²SCAN. Each has its own band edges and its own curves, along the line between the two charges' minima. A small v is a vacancy. These missed their lab check: half of 16 in HSE06 were 0.12 to 2.3 eV where the measured activation energy is under 0.09, so a high one doesn't show that the real capture is slow."], "members": [{"member": "(+1/0)", "note": "0 is never the stable charge. Its own record has further notes. Its +1 is a form that was reached from a neighbouring charge, 1.82 eV (32% of the gap) under the search's, and other members may have such a form uncounted. HSE06's and HISS's rest on an extended curve.", "HSE06": 0.01, "HISS": 0.02}, {"member": "(-2/-3)", "note": "-2 is never the stable charge.", "HSE06": 0.05, "DD-r²SCAN": 0.02, "HISS": 0.07}]}, {"quantity": "the classical barrier to capturing a hole, in eV, where the level is in the gap and the curves give one under 2.5", "methods_and_checks": ["DFT, in supercells of 120 to 224 sites, with the screened hybrid HSE06, r²SCAN with 1/ε∞ of exact exchange (DD-r²SCAN), the middle-range hybrid HISS and plain r²SCAN. Each has its own band edges and its own curves, along the line between the two charges' minima. A small v is a vacancy. These missed their lab check: half of 16 in HSE06 were 0.12 to 2.3 eV where the measured activation energy is under 0.09, so a high one doesn't show that the real capture is slow."], "members": [{"member": "(+1/0)", "note": "0 is never the stable charge. Its own record has further notes. Its +1 is a form that was reached from a neighbouring charge, 1.82 eV (32% of the gap) under the search's, and other members may have such a form uncounted.", "HSE06": 0.08, "DD-r²SCAN": 0.04, "HISS": 0.05}, {"member": "(-2/-3)", "note": "-2 is never the stable charge. HSE06's is over 2.5. r²SCAN's rests on an extended curve."}]}]}